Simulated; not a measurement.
{"formula": "CaMg12Zn5", "space_group": "Immm", "property": "optical response and colour of a metal", "method": {"name": "r²SCAN", "program": "dft", "known_error": "In our tests on 21 metals, its reflectance near 633 nm missed the measured one by 4 percentage points in the median, but by 19 to 28 in copper, TiN and AuAl₂, and in an earlier test by 38 in VN."}, "notes": ["The spectrum is that of independent particles, without local fields or spin–orbit coupling. The free electrons' damping isn't calculated, but taken as 0.1 eV. The transitions between bands are smeared by 0.1 eV, and their lifetimes, which would smooth peaks and dips, are left out.", "A reflectance is a flat surface's at normal incidence, and the colour is that of its mirror reflection in daylight. They and ε are means over polarisations. The film is free-standing and has that mean ε, and the sunlight is AM1.5G. The sphere is far smaller than the wavelength, and a value for a range is a mean over photon energy.", "The lowest plasmon is taken as the first energy at which ε₁ rises through zero with an ε₂ under 2, or under 5 if that zero is sharp. The strongest peak of energy loss can lie far higher. Over 8 eV ε₁ often grazes zero, so the plasmon can be many eV wide, and another zero could have counted. Its energy hasn't been tested against measurement."], "structure": {"cell": {"a": 8.086, "b": 9.025, "c": 10.491}, "sites": [["Ca", "2a", 0, 0, 0], ["Mg", "8l", 0, 0.3026, 0.1812], ["Mg", "8m", 0.1924, 0, 0.2641], ["Mg", "8n", 0.3174, 0.2307, 0], ["Zn", "2c", 0.5, 0.5, 0], ["Zn", "4f", 0.1607, 0.5, 0], ["Zn", "4j", 0.5, 0, 0.1183]], "relaxed_in": "r²SCAN", "starting_structure": "a calculated one from the Alexandria database"}, "values": {"unscreened_plasma_energy_of_free_electrons_eV": 4.99, "least_unscreened_plasma_energy_over_polarisations_eV": 4.89, "polarisation_of_plasmon_and_onset": "none, as they are those of the mean ε", "lowest_plasmon_eV": 11.1, "interband_onset_eV": null, "reflectance_percent": {"450 nm": 82, "550 nm": 81, "633 nm": 82, "650 nm": 82}, "permittivity_at_633_nm": {"ε1": -26, "ε2": 17}, "interband_ε2": {"0.5 eV": 130, "0.75 eV": 81, "1 eV": 62, "1.25 eV": 46, "1.5 eV": 30, "2 eV": 16, "3 eV": 5.2, "5 eV": 1.5}, "plasmonic_quality_−ε1/ε2_at_633_nm": 1.5, "colour_CIELAB": {"L*": 92, "a*": 0, "b*": 0, "C*": 0}, "sunlight_absorbed_by_an_opaque_piece_percent": 18, "daylight_through_a_10_nm_film_percent": 21, "width_of_hyperbolic_range_eV": 0.0, "absorption_of_a_small_sphere_in_water_um2_per_um3": {"400 to 700 nm": 9.0, "700 to 1350 nm": 2.1}, "mean_interband_ε2_from_800_to_2500_nm": 64}, "ground_state": {"method": "r²SCAN", "program": "dft", "energy_above_hull_meV_per_atom": 78, "magnetic_order": "none"}, "notes_on_the_results": {"notes": ["The free electrons' plasma energy is 4.99 eV (5.1 along a, 4.9 along b and 5.0 along c). With the transitions between bands, the lowest plasmon lies at 11.10 eV, where the mean ε₁ rises through zero and ε₂, with the free electrons' part, is 0.22.", "The mean ε₂ of the transitions between bands is already over 1 at 0.3 eV, the lowest energy that is looked at, so no onset is given. A clear window, in which it stays under 1 just above the plasmon, is looked for only where the plasmon lies under 5 eV.", "At 633 nm, depending on the polarisation, it reflects 83% along a, 80% along b and 82% along c, a contrast of 3 points.", "The absorption of a small sphere of it in water has no strong, clear peak between 0.5 and 5 eV, but rises to 304 μm² per μm³ by 5 eV. The sphere's plasmon needs ε₁ near −3.5 and a small ε₂."]}, "run_times": {"this_property": ["r²SCAN single point with independent-particle optics (18 atoms, 192 k-points, 48-point k-mesh for the optics, 211 bands, k·p interpolation between the k-points): 44 s on 16 vCPUs (AMD EPYC)."]}}